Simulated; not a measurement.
{"formula": "BiAl(PO4)2", "space_group": "C2/m", "property": "band gap under pressure", "method": {"name": "r²SCAN, from cells of slightly less and more volume with the shape and atoms relaxed, at 0 K", "program": "dft", "known_error": "In our tests of r²SCAN on nine mostly stiff crystals without moments, the gap's dE/d ln V was on average 1.0 eV from the measured one and its dE/dP 7 meV per GPa, though a soft crystal's error per GPa can be many times that."}, "notes": ["The slopes leave out spin–orbit coupling, which can change them.", "The remaining notes are on the crystal's structure and ground state.", "With spin–orbit coupling a gap in r²SCAN is usually too narrow, so it needn't be nearer the real one than the gap without."], "caution": "Some of these results are doubtful; see the notes after them.", "structure": {"cell": {"a": 7.886, "b": 5.163, "c": 6.901, "beta": 92.34}, "sites": [["Bi", "2a", 0, 0, 0], ["Al", "2c", 0, 0, 0.5], ["P", "4i", 0.3592, 0, 0.7198], ["O", "4i", 0.2253, 0, 0.5594], ["O", "4i", 0.2951, 0, 0.9269], ["O", "8j", 0.0282, 0.2534, 0.2973]], "relaxed_in": "r²SCAN", "starting_structure": "a calculated one from the Alexandria database"}, "values": {"gap_slope_with_pressure_meV_per_GPa": null, "gap_slope_with_log_volume_eV": null, "least_direct_gap_slope_with_log_volume_eV": -6.6, "hydrostatic_bulk_modulus_GPa": 101}, "ground_state": {"method": "r²SCAN", "program": "dft", "energy_above_hull_meV_per_atom": 24, "band_gap_eV": 4.22, "band_gap_with_spin_orbit_eV": 3.43, "magnetic_order": "none"}, "notes_on_the_results": {"notes": ["With 2% less and more volume (steps of 0.02 in ln V), and the shape and atoms relaxed, the pressure changes by +2.08 and −1.97 GPa, which is a bulk modulus of 101 GPa. Each 1% of volume changes a by 0.53%, b by 0.16% and c by 0.30%, and the angles too.", "The r²SCAN gap changes by +113 meV when squeezed and by −130 meV when stretched. Those make no single slope, as the bottom of the conduction bands moves to another k-point when squeezed. The squeezed side alone gives a dE/d ln V of −5.65 eV and the stretched side −6.51, and neither counts as a result.", "The least direct gap changes by +129 meV when squeezed and by −135 meV when stretched, so its dE/d ln V is −6.60 eV and its dE/dP is 65.3 meV per GPa.", "The remaining notes are on the crystal's structure and ground state.", "Without spin–orbit coupling, a wide gap in r²SCAN of an oxide of Bi is typically within about 10% of the measured edge of absorption."]}, "run_times": {"this_property": ["r²SCAN relaxation in a fixed cell, 7 runs (12 atoms, 288 k-points): from 9 s (2 steps) to 18 s (6 steps) on 16 vCPUs (AMD EPYC), summing to 97 s.", "r²SCAN single point with band energies, 3 runs (12 atoms): from 13 s (75 k-points, bands at 74 k-points) to 13 s (60 k-points, bands at 79 k-points) on 4 vCPUs (AMD EPYC), summing to 39 s.", "Together these used 28 vCPU-minutes."]}}